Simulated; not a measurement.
{"material": "AgMg(110) on Si-ended Ti₃SiC₂(0001) (312 MAX structure)", "family": "metal films on conducting carbides and nitrides", "design": {"metal": "AgMg(110)", "substrate": "Ti3SiC2(0001):Si"}, "interface": "AgMg(110) on Si-ended Ti₃SiC₂(0001) (312 MAX structure)", "metal_structure": "caesium chloride", "model": "A clean film on a clean face, at 0 K. It is strained to a common cell with at least six of its atoms to a layer, and never to a smaller one or a multiple of that, even where the two lattices match, so it usually meets the face at many different sites. The work of adhesion is the work to part them, or twice the metal's surface energy if that is less. The contact angle follows from it by the Young–Dupré equation.", "method": "r²SCAN+rVV10 with PAW at 450 eV, in the DFT code. The learned potential PET-MAD searched for the face's reconstruction and the film's placing, and DFT relaxed the lowest that it found, with the ceramic's lower half held and the film's outer layers rigid. There is no dipole correction. Each material's crystal and surface energy, and an insulator's band edges, were calculated once beforehand, and aren't among this design's timed runs.", "check_against_measurements": {"summary": "The work of adhesion was compared with published wetting, mostly read at second hand (Samsonov 1980, Xiao 1996, Nicholas 1998, Frage 2002, and others). Nearly all is of liquid drops, whose works were divided by 0.78, the median ratio of the liquids' measured tensions to the calculated surface energies. Only six pairs on these crystals were scored, too few for a verdict. Changes between Ag, Cu, Co and Ni on TiN were 0.89 J/m² off, against 1.68 for predicting none. The one change of substrate was 2.7 J/m² off, against a single doubtful angle for Co on ZrN, so the least change is supported only for a change of metal. On TiN and TiC, Ag, Cu, Co and Sn came out 0.5 to 1.2 J/m² too high. Pairs that reacted in the laboratory or were disputed were left out, though some are allowed here, such as Co on TiC. The angle was not scored, and the height is unchecked. Those six are all on the rock salt structure. Two that were found later, Cu on Mo₂C and Ag on Ti₂SnC, were missed by 0.1 and 0.2 J/m². The second was calculated to wet fully, so its value is just twice silver's surface energy. The other structures are unchecked, as are films of Sb, Bi and compounds.", "properties": {"work of adhesion": {"bar": "missed, with an error in a change of 1.30 J/m² where at most 0.45 was allowed, on 4 independent changes where 8 were needed", "least_change_taken_as_resolved": "1.5 J/m²"}}}, "warnings": ["This face's ending names its highest atoms, or an ionic crystal's highest cation, which needn't make up its whole outer plane.", "The film is perfectly ordered, and none of its elements is let gather at a face. Its contact angle is only formal."], "work_of_adhesion_J_per_m2": 2.18, "work_to_part_J_per_m2": 2.21, "work_to_part_before_sides_relax_J_per_m2": 2.89, "work_to_part_by_PET_MAD_J_per_m2": 2.43, "given_back_as_sides_relax_J_per_m2": {"film": 0.12, "ceramic": 0.57}, "contact_angle_degrees": 0, "metal_surface_energy_J_per_m2": 1.09, "ceramic_surface_energy_mean_of_both_faces_J_per_m2": 3.21, "first_layer_above_highest_ceramic_atom_angstrom": 2.09, "first_layer_to_nearest_ceramic_atom": {"Ag–Ti": {"least_angstrom": 3.44, "mean_angstrom": 4.31, "film_atoms": 6, "film_atoms_near_the_least": 1, "near_means_within_angstrom": 0.35}, "Ag–C": {"least_angstrom": 4.87, "mean_angstrom": 5.41, "film_atoms": 6, "film_atoms_near_the_least": 1, "near_means_within_angstrom": 0.35}, "Ag–Si": {"least_angstrom": 2.53, "mean_angstrom": 2.62, "film_atoms": 6, "film_atoms_near_the_least": 6, "near_means_within_angstrom": 0.35}, "Mg–Ti": {"least_angstrom": 4.28, "mean_angstrom": 4.39, "film_atoms": 6, "film_atoms_near_the_least": 6, "near_means_within_angstrom": 0.35}, "Mg–C": {"least_angstrom": 5.28, "mean_angstrom": 5.45, "film_atoms": 6, "film_atoms_near_the_least": 6, "near_means_within_angstrom": 0.35}, "Mg–Si": {"least_angstrom": 2.68, "mean_angstrom": 2.77, "film_atoms": 6, "film_atoms_near_the_least": 6, "near_means_within_angstrom": 0.35}}, "in_the_top_angstrom_of_a_cell_of_the_bare_face": "1 Si", "area_angstrom2": 89.3, "film_principal_strains": [0.0189, -0.0445], "angle_as_laid_between_film_shortest_in_plane_bond_and_face_shortest_repeat_degrees": 0.0, "k_mesh": [3, 3, 1], "crystals": ["Ti₃SiC₂ is indexed in P63/mmc, with a = 3.062 Å, c = 17.650 Å, as DFT relaxed it. It started from the Crystallography Open Database's entry 9009647, which PET-MAD relaxed first.", "AgMg is indexed in Pm-3m, with a = 3.288 Å, as DFT relaxed it. It started from the Crystallography Open Database's entry 1509456, which PET-MAD relaxed first."], "structure_relaxed_by_PET_MAD": {"cell_angstrom": [[-7.654, 2.651, 0.0], [-3.062, -10.605, 0.0], [0.0, 0.0, 35.884]], "elements": ["Ti", "Ti", "Ti", "Ti", "Ti", "Ti", "Ti", "Ti", "Ti", "Ti", "Ti", "C", "C", "C", "C", "C", "C", "C", "C", "C", "C", "C", "Ti", "Ti", "Ti", "Ti", "Ti", "Ti", "Ti", "Ti", "Ti", "Ti", "Ti", "C", "C", "C", "C", "C", "C", "C", "C", "C", "C", "C", "Ti", "Ti", "Ti", "Ti", "Ti", "Ti", "Ti", "Ti", "Ti", "Ti", "Ti", "Si", "Si", "Si", "Si", "Si", "Si", "Si", "Si", "Si", "Si", "Si", "Ti", "Ti", "Ti", "Ti", "Ti", "Ti", "Ti", "Ti", "Ti", "Ti", "Ti", "C", "C", "C", "C", "C", "C", "C", "C", "C", "C", "C", "Ti", "Ti", "Ti", "Ti", "Ti", "Ti", "Ti", "Ti", "Ti", "Ti", "Ti", "C", "C", "C", "C", "C", "C", "C", "C", "C", "C", "C", "Ti", "Ti", "Ti", "Ti", "Ti", "Ti", "Ti", "Ti", "Ti", "Ti", "Ti", "Si", "Si", "Si", "Si", "Si", "Si", "Si", "Si", "Si", "Si", "Si", "Mg", "Mg", "Mg", "Mg", "Mg", "Mg", "Ag", "Ag", "Ag", "Ag", "Ag", "Ag", "Mg", "Mg", "Mg", "Mg", "Mg", "Mg", "Ag", "Ag", "Ag", "Ag", "Ag", "Ag", "Mg", "Mg", "Mg", "Mg", "Mg", "Mg", "Ag", "Ag", "Ag", "Ag", "Ag", "Ag", "Mg", "Mg", "Mg", "Mg", "Mg", "Mg", "Ag", "Ag", "Ag", "Ag", "Ag", "Ag"], "positions_angstrom": [[-7.653, -6.186, 5.5], [-3.06, -8.837, 5.5], [-6.122, -3.534, 5.5], [-9.184, -3.534, 5.5], [-4.591, -6.186, 5.5], [-4.591, -0.883, 5.5], [-7.653, -0.883, 5.5], [-3.06, -3.534, 5.5], [-6.122, -8.837, 5.5], [-6.122, 1.769, 5.5], [-1.53, -0.883, 5.5], [-6.122, -7.069, 6.531], [-9.184, -7.069, 6.531], [-4.591, -4.418, 6.531], [-7.653, -4.418, 6.531], [-3.061, -7.069, 6.531], [-3.061, -1.767, 6.531], [-6.122, -1.767, 6.531], [-1.53, -4.418, 6.531], [-4.591, -9.721, 6.531], [-4.591, 0.885, 6.531], [-7.653, 0.885, 6.531], [-4.592, -7.953, 7.865], [-7.653, -7.953, 7.865], [-3.061, -5.302, 7.865], [-6.122, -5.302, 7.865], [-9.184, -5.302, 7.865], [-1.53, -2.651, 7.865], [-4.592, -2.651, 7.865], [-7.653, -2.651, 7.865], [-10.715, -7.953, 7.865], [-3.061, 0.001, 7.865], [-6.122, 0.001, 7.865], [-7.653, -6.186, 9.128], [-3.061, -8.837, 9.128], [-6.123, -3.534, 9.128], [-9.184, -3.534, 9.128], [-4.592, -6.186, 9.128], [-4.592, -0.883, 9.128], [-7.653, -0.883, 9.128], [-3.061, -3.534, 9.128], [-6.123, -8.837, 9.128], [-6.123, 1.768, 9.128], [-1.53, -0.883, 9.128], [-6.123, -7.07, 10.231], [-9.184, -7.07, 10.231], [-4.592, -4.418, 10.231], [-7.654, -4.418, 10.231], [-3.061, -7.07, 10.231], [-3.061, -1.767, 10.231], [-6.123, -1.767, 10.231], [-1.531, -4.418, 10.231], [-4.592, -9.721, 10.231], [-4.592, 0.884, 10.231], [-7.654, 0.884, 10.231], [-4.592, -7.954, 12.272], [-7.654, -7.954, 12.272], [-3.062, -5.303, 12.272], [-6.123, -5.303, 12.272], [-9.185, -5.303, 12.272], [-1.531, -2.651, 12.272], [-4.592, -2.651, 12.272], [-7.654, -2.651, 12.272], [0.0, 0.0, 12.272], [-3.062, 0.0, 12.272], [-6.123, 0.0, 12.272], [-6.123, -7.066, 14.319], [-9.18, -7.061, 14.314], [-4.596, -4.426, 14.304], [-7.657, -4.423, 14.311], [-3.065, -7.07, 14.317], [-3.058, -1.764, 14.293], [-6.122, -1.769, 14.294], [-1.531, -4.425, 14.298], [-4.587, -9.712, 14.309], [-4.586, 0.895, 14.302], [-7.649, 0.891, 14.295], [-7.653, -6.185, 15.434], [-3.06, -8.83, 15.428], [-6.128, -3.545, 15.411], [-9.189, -3.543, 15.422], [-4.599, -6.19, 15.432], [-4.585, -0.881, 15.396], [-7.651, -0.888, 15.396], [-3.063, -3.546, 15.399], [-6.118, -8.829, 15.426], [-6.115, 1.778, 15.411], [-1.526, -0.879, 15.404], [-4.6, -7.95, 16.748], [-7.642, -7.944, 16.746], [-3.067, -5.315, 16.717], [-6.133, -5.3, 16.737], [-9.184, -5.298, 16.739], [-1.538, -2.661, 16.667], [-4.592, -2.663, 16.669], [-7.666, -2.663, 16.701], [-3.053, -10.59, 16.699], [-3.052, 0.022, 16.698], [-6.112, 0.009, 16.67], [-6.135, -7.077, 18.077], [-9.167, -7.082, 18.024], [-4.602, -4.406, 18.002], [-7.658, -4.395, 18.058], [-3.052, -7.082, 18.046], [-3.056, -1.792, 17.94], [-6.127, -1.752, 17.934], [-1.546, -4.436, 17.994], [-4.604, -9.707, 18.027], [-4.569, 0.899, 18.014], [-7.647, 0.882, 17.927], [-7.654, -6.145, 19.166], [-3.045, -8.894, 19.127], [-6.113, -3.437, 19.101], [-9.19, -3.522, 19.184], [-4.594, -6.174, 19.132], [-4.574, -0.897, 19.016], [-7.675, -0.857, 19.031], [-3.068, -3.542, 19.094], [-6.122, -8.845, 19.224], [-6.141, 1.702, 19.098], [-1.52, -0.91, 19.041], [-4.208, -7.844, 21.215], [-8.215, -7.715, 21.193], [-3.334, -5.491, 21.296], [-5.758, -4.859, 21.181], [-9.278, -5.435, 21.276], [-1.544, -2.57, 21.102], [-4.432, -2.505, 21.141], [-7.787, -2.167, 21.189], [-3.143, -11.026, 21.184], [-3.018, -0.335, 21.068], [-6.055, -0.43, 21.111], [-9.596, -1.453, 23.317], [-11.23, -6.74, 23.408], [-7.529, -3.994, 23.225], [-14.627, -9.009, 23.462], [-9.016, -9.298, 23.339], [-13.096, -3.837, 23.381], [-10.291, -4.144, 23.516], [-11.794, -9.418, 23.452], [-8.334, -6.61, 23.546], [-12.409, -1.089, 23.431], [-9.79, -11.941, 23.508], [-13.938, -6.269, 22.551], [-11.347, -2.61, 25.75], [-12.886, -7.919, 25.756], [-9.3, -5.338, 25.826], [-5.736, -2.665, 25.799], [-10.868, -10.642, 25.793], [-7.2, -8.014, 25.675], [-8.536, -2.694, 25.631], [-10.055, -7.999, 25.663], [-6.519, -5.308, 25.641], [-13.64, -10.576, 25.572], [-8.09, -10.613, 25.773], [-12.073, -5.258, 25.707], [-9.562, -1.33, 28.059], [-11.093, -6.633, 28.059], [-7.521, -3.981, 28.059], [-14.664, -9.284, 28.059], [-9.052, -9.284, 28.059], [-13.134, -3.981, 28.059], [-10.327, -3.981, 28.059], [-11.858, -9.284, 28.059], [-8.286, -6.633, 28.059], [-12.368, -1.33, 28.059], [-9.817, -11.935, 28.059], [-13.899, -6.633, 28.059], [-11.348, -2.656, 30.384], [-12.878, -7.958, 30.384], [-9.307, -5.307, 30.384], [-5.735, -2.656, 30.384], [-10.838, -10.61, 30.384], [-7.266, -7.958, 30.384], [-8.541, -2.656, 30.384], [-10.072, -7.958, 30.384], [-6.5, -5.307, 30.384], [-13.644, -10.61, 30.384], [-8.031, -10.61, 30.384], [-12.113, -5.307, 30.384]]}, "structure_relaxed_by_DFT": {"cell_angstrom": [[-7.654, 2.651, 0.0], [-3.062, -10.605, 0.0], [0.0, 0.0, 35.884]], "elements": ["Ti", "Ti", "Ti", "Ti", "Ti", "Ti", "Ti", "Ti", "Ti", "Ti", "Ti", "C", "C", "C", "C", "C", "C", "C", "C", "C", "C", "C", "Ti", "Ti", "Ti", "Ti", "Ti", "Ti", "Ti", "Ti", "Ti", "Ti", "Ti", "C", "C", "C", "C", "C", "C", "C", "C", "C", "C", "C", "Ti", "Ti", "Ti", "Ti", "Ti", "Ti", "Ti", "Ti", "Ti", "Ti", "Ti", "Si", "Si", "Si", "Si", "Si", "Si", "Si", "Si", "Si", "Si", "Si", "Ti", "Ti", "Ti", "Ti", "Ti", "Ti", "Ti", "Ti", "Ti", "Ti", "Ti", "C", "C", "C", "C", "C", "C", "C", "C", "C", "C", "C", "Ti", "Ti", "Ti", "Ti", "Ti", "Ti", "Ti", "Ti", "Ti", "Ti", "Ti", "C", "C", "C", "C", "C", "C", "C", "C", "C", "C", "C", "Ti", "Ti", "Ti", "Ti", "Ti", "Ti", "Ti", "Ti", "Ti", "Ti", "Ti", "Si", "Si", "Si", "Si", "Si", "Si", "Si", "Si", "Si", "Si", "Si", "Mg", "Mg", "Mg", "Mg", "Mg", "Mg", "Ag", "Ag", "Ag", "Ag", "Ag", "Ag", "Mg", "Mg", "Mg", "Mg", "Mg", "Mg", "Ag", "Ag", "Ag", "Ag", "Ag", "Ag", "Mg", "Mg", "Mg", "Mg", "Mg", "Mg", "Ag", "Ag", "Ag", "Ag", "Ag", "Ag", "Mg", "Mg", "Mg", "Mg", "Mg", "Mg", "Ag", "Ag", "Ag", "Ag", "Ag", "Ag"], "positions_angstrom": [[-7.653, -6.186, 5.5], [-3.06, -8.837, 5.5], [-6.122, -3.534, 5.5], [-9.184, -3.534, 5.5], [-4.591, -6.186, 5.5], [-4.591, -0.883, 5.5], [-7.653, -0.883, 5.5], [-3.06, -3.534, 5.5], [-6.122, -8.837, 5.5], [-6.122, 1.769, 5.5], [-1.53, -0.883, 5.5], [-6.122, -7.069, 6.531], [-9.184, -7.069, 6.531], [-4.591, -4.418, 6.531], [-7.653, -4.418, 6.531], [-3.061, -7.069, 6.531], [-3.061, -1.767, 6.531], [-6.122, -1.767, 6.531], [-1.53, -4.418, 6.531], [-4.591, -9.721, 6.531], [-4.591, 0.885, 6.531], [-7.653, 0.885, 6.531], [-4.592, -7.953, 7.865], [-7.653, -7.953, 7.865], [-3.061, -5.302, 7.865], [-6.122, -5.302, 7.865], [-9.184, -5.302, 7.865], [-1.53, -2.651, 7.865], [-4.592, -2.651, 7.865], [-7.653, -2.651, 7.865], [-10.715, -7.953, 7.865], [-3.061, 0.001, 7.865], [-6.122, 0.001, 7.865], [-7.653, -6.186, 9.128], [-3.061, -8.837, 9.128], [-6.123, -3.534, 9.128], [-9.184, -3.534, 9.128], [-4.592, -6.186, 9.128], [-4.592, -0.883, 9.128], [-7.653, -0.883, 9.128], [-3.061, -3.534, 9.128], [-6.123, -8.837, 9.128], [-6.123, 1.768, 9.128], [-1.53, -0.883, 9.128], [-6.123, -7.07, 10.231], [-9.184, -7.07, 10.231], [-4.592, -4.418, 10.231], [-7.654, -4.418, 10.231], [-3.061, -7.07, 10.231], [-3.061, -1.767, 10.231], [-6.123, -1.767, 10.231], [-1.531, -4.418, 10.231], [-4.592, -9.721, 10.231], [-4.592, 0.884, 10.231], [-7.654, 0.884, 10.231], [-4.592, -7.954, 12.272], [-7.654, -7.954, 12.272], [-3.062, -5.303, 12.272], [-6.123, -5.303, 12.272], [-9.185, -5.303, 12.272], [-1.531, -2.651, 12.272], [-4.592, -2.651, 12.272], [-7.654, -2.651, 12.272], [0.0, 0.0, 12.272], [-3.062, 0.0, 12.272], [-6.123, 0.0, 12.272], [-6.126, -7.07, 14.308], [-9.183, -7.065, 14.304], [-4.597, -4.428, 14.292], [-7.659, -4.425, 14.299], [-3.067, -7.073, 14.304], [-3.062, -1.766, 14.283], [-6.124, -1.771, 14.283], [-1.534, -4.427, 14.287], [-4.591, -9.715, 14.299], [-4.589, 0.892, 14.293], [-7.653, 0.888, 14.283], [-7.656, -6.186, 15.423], [-3.062, -8.835, 15.418], [-6.129, -3.542, 15.402], [-9.192, -3.542, 15.412], [-4.599, -6.191, 15.42], [-4.592, -0.881, 15.39], [-7.657, -0.886, 15.387], [-3.067, -3.543, 15.391], [-6.122, -8.833, 15.419], [-6.12, 1.774, 15.402], [-1.53, -0.881, 15.397], [-4.599, -7.955, 16.71], [-7.649, -7.951, 16.71], [-3.067, -5.316, 16.688], [-6.13, -5.3, 16.696], [-9.186, -5.303, 16.705], [-1.538, -2.656, 16.646], [-4.596, -2.659, 16.652], [-7.665, -2.658, 16.671], [-3.058, -10.602, 16.673], [-3.061, 0.011, 16.675], [-6.121, 0.004, 16.649], [-6.134, -7.079, 18.026], [-9.178, -7.08, 17.986], [-4.602, -4.411, 17.964], [-7.664, -4.402, 18.004], [-3.061, -7.081, 18.002], [-3.062, -1.786, 17.918], [-6.131, -1.756, 17.908], [-1.54, -4.433, 17.957], [-4.604, -9.71, 17.997], [-4.578, 0.89, 17.982], [-7.652, 0.884, 17.909], [-7.651, -6.159, 19.106], [-3.056, -8.883, 19.086], [-6.121, -3.47, 19.06], [-9.188, -3.527, 19.124], [-4.602, -6.175, 19.085], [-4.594, -0.903, 19.0], [-7.671, -0.865, 19.004], [-3.059, -3.542, 19.048], [-6.131, -8.848, 19.168], [-6.142, 1.713, 19.061], [-1.53, -0.909, 19.016], [-4.226, -7.814, 21.152], [-8.105, -7.735, 21.122], [-3.342, -5.386, 21.214], [-5.898, -4.948, 21.116], [-9.22, -5.434, 21.203], [-1.578, -2.579, 21.044], [-4.47, -2.584, 21.078], [-7.762, -2.276, 21.108], [-3.088, -11.001, 21.112], [-3.038, -0.301, 21.019], [-6.09, -0.411, 21.053], [-9.567, -1.426, 23.308], [-11.194, -6.711, 23.359], [-7.498, -4.005, 23.263], [-14.629, -9.074, 23.419], [-9.028, -9.294, 23.314], [-13.083, -3.846, 23.376], [-10.279, -4.113, 23.402], [-11.804, -9.39, 23.362], [-8.328, -6.627, 23.474], [-12.357, -1.139, 23.373], [-9.786, -11.95, 23.438], [-13.948, -6.294, 22.598], [-11.317, -2.619, 25.685], [-12.881, -7.908, 25.683], [-9.285, -5.307, 25.731], [-5.708, -2.668, 25.726], [-10.85, -10.61, 25.727], [-7.193, -8.004, 25.614], [-8.5, -2.669, 25.607], [-10.042, -7.968, 25.647], [-6.502, -5.303, 25.639], [-13.613, -10.569, 25.594], [-8.074, -10.61, 25.735], [-12.064, -5.265, 25.662], [-9.548, -1.32, 28.01], [-11.079, -6.623, 28.01], [-7.507, -3.972, 28.01], [-14.651, -9.274, 28.01], [-9.038, -9.274, 28.01], [-13.12, -3.972, 28.01], [-10.314, -3.972, 28.01], [-11.844, -9.275, 28.01], [-8.272, -6.623, 28.01], [-12.354, -1.32, 28.01], [-9.803, -11.926, 28.01], [-13.885, -6.623, 28.01], [-11.334, -2.646, 30.334], [-12.865, -7.949, 30.334], [-9.293, -5.298, 30.334], [-5.721, -2.646, 30.334], [-10.824, -10.6, 30.334], [-7.252, -7.949, 30.334], [-8.528, -2.646, 30.334], [-10.058, -7.949, 30.334], [-6.487, -5.298, 30.334], [-13.63, -10.6, 30.334], [-8.017, -10.6, 30.334], [-12.099, -5.298, 30.334]]}, "work_of_adhesion_is_capped": "The calculated work to part is larger than the metal's own work of cohesion, so the work of adhesion is the latter. The work to part is the interface's, and a margin of under about 0.1 J/m² doesn't settle which would break first.", "run_times": ["search of a film's placings with PET-MAD (180 atoms): 116 s on 16 vCPUs (Intel Xeon).", "r²SCAN+rVV10 relaxation of a slab, 6 runs (48 to 180 atoms): 52 to 2,962 s each on 16 vCPUs (AMD EPYC, Intel Xeon)."]}